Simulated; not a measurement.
{"formula": "Ba2MnPaS5", "space_group": "Cmc2_1", "property": "band gap", "method": {"name": "HSE06, without phonons or spin–orbit coupling", "program": "dft", "known_error": "We have no test on such magnets, and in our tests on four magnetic dioxides of actinides HSE06 missed the measured gap by 0.3 eV on average."}, "notes": ["Whether the gap is direct is judged in the zone of the magnetic cell, which is twice as large as the crystal's primitive cell and folds its bands.", "HSE06 can hold up moments and open a false gap in a compound that is really a metal, as many with one d electron or a mixed valence are.", "HSE06 with spin–orbit coupling isn't set up here for magnets.", "Spin–orbit coupling, which is left out, splits a partly filled f shell, and may change this gap markedly.", "The remaining notes are on the crystal's structure and ground state.", "Few compounds of Pa have been made, so a missing competing phase is likelier than usual.", "A partly filled 5f shell has several states in r²SCAN, and a calculation can end in one that is up to 0.1 eV per atom above the lowest, with another gap and another ranking of the magnetic orders.", "r²SCAN puts the filled 5f levels of protactinium too high and the empty ones too low, so the real gap may be much wider than r²SCAN's.", "The ground state's band edges weren't searched for again with spin–orbit coupling, so its gap with that may be too wide. The ground state's two gaps alone don't show whether spin–orbit coupling has inverted the bands.", "r²SCAN+rVV10 can choose the wrong magnetic order, or give one to a crystal that really has none."], "caution": "The crystal's structure or ground state is in some doubt; see the notes after the results.", "structure": {"cell": {"a": 4.194, "b": 17.781, "c": 12.787}, "sites": [["Ba", "4a", 0, 0.1084, 0], ["Ba", "4a", 0, 0.1242, 0.3648], ["Mn", "4a", 0, 0.4485, 0.2456], ["Pa", "4a", 0, 0.2034, 0.6663], ["S", "4a", 0, 0.0492, 0.6526], ["S", "4a", 0, 0.2907, 0.0262], ["S", "4a", 0, 0.3121, 0.3093], ["S", "4a", 0, 0.3525, 0.68], ["S", "4a", 0, 0.5028, 0.4109]], "relaxed_in": "r²SCAN+rVV10", "starting_structure": "a calculated one from the Alexandria database"}, "values": {"band_gap_eV": 1.62, "gap_type": "indirect, but nearly direct", "least_direct_gap_eV": 1.63, "band_gap_with_spin_orbit_eV": null}, "ground_state": {"method": "r²SCAN+rVV10", "program": "dft", "energy_above_hull_meV_per_atom": 22, "band_gap_eV": 0.34, "band_gap_with_spin_orbit_eV": 0.21, "magnetic_order": "antiferromagnetic"}, "notes_on_the_results": {"notes": ["The remaining notes are on the crystal's structure and ground state.", "The ground state's moments on protactinium are the spins alone, without the orbital moments that spin–orbit coupling brings. The real moments on protactinium, and their order, may be quite different, or they may vanish."]}, "run_times": {"this_property": ["HSE06 single point with band energies, 2 runs (36 atoms, 4 k-points, bands at 4 k-points, spin-polarised): 10 to 42 min each on 32 vCPUs (Intel Xeon).", "PBEsol+U single point, with its SCF unconverged, 2 runs (36 atoms, 4 k-points, spin-polarised): 4.1 to 7.1 min each on 4 vCPUs (AMD EPYC).", "PBEsol+U single point (36 atoms, 4 k-points, spin-polarised): 3.0 min on 16 vCPUs (AMD EPYC).", "PBEsol+U single point (36 atoms, 4 k-points, spin-polarised): 25 s on 4 vCPUs (AMD EPYC).", "PBEsol+U search for the lowest filling of the orbitals (36 atoms, 4 k-points, spin-polarised, light settings): 69 s on 4 vCPUs (AMD EPYC).", "Together these used 29 vCPU-hours."]}}